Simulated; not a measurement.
{"formula": "La4Co3Ge8", "space_group": "Pmm2", "property": "Bader charges", "method": {"name": "r²SCAN, with Bader's analysis of the density", "program": "our DFT code", "known_error": "In our tests on over 100 crystals, our DFT code's and VASP's mean charges of an element differed by 0.01 e in the median, and by about 0.3 e at most, in perchlorates, where our DFT code's match a calculation with all the electrons."}, "notes": ["Sites are numbered by element in the order of the structure's list, and are given only where an element's atoms differ by 0.05 e or more.", "A Bader charge is not an oxidation state: in a salt it's usually smaller, and in an alloy it also counts how the atoms share the space.", "Our own script averages the atoms' charges, and gives any maximum of the density on a bond between two like atoms of a non-metal or metalloid to those atoms.", "Electrons between the atoms, as in an electride, count as an atom's unless the density has a maximum there.", "The remaining notes are on the crystal's structure and ground state.", "r²SCAN puts the magnetic metals Cr, Fe and Co too low in energy beside many of their compounds, so one that has been made can seem unstable, most of all where that element is among its competing phases.", "r²SCAN can give a metal moments that are too large, or that the real one lacks, and can choose the wrong order."], "values": {"mean_charges_e": {"La": 1.5, "Co": -0.38, "Ge": -0.61}, "charges_of_unlike_sites_e": {"Co1": -0.33, "Co2": -0.39, "Co3": -0.43, "Ge1": -0.82, "Ge2": -0.33, "Ge3": -0.52, "Ge4": -0.77, "Ge5": -0.49, "Ge6": -0.77, "Ge7": -0.34, "Ge8": -0.84}, "mean_basin_volumes_Å3": {"La": 21.8, "Co": 14.4, "Ge": 22.1}}, "structure": {"cell": {"a": 4.194, "b": 4.315, "c": 16.984}, "sites": [["La", "1a", 0, 0, 0], ["La", "1b", 0, 0.5, 0.4969], ["La", "1c", 0.5, 0, 0.778], ["La", "1d", 0.5, 0.5, 0.2851], ["Co", "1a", 0, 0, 0.2031], ["Co", "1b", 0, 0.5, 0.7053], ["Co", "1c", 0.5, 0, 0.5709], ["Ge", "1a", 0, 0, 0.3439], ["Ge", "1a", 0, 0, 0.637], ["Ge", "1b", 0, 0.5, 0.1379], ["Ge", "1b", 0, 0.5, 0.8428], ["Ge", "1c", 0.5, 0, 0.1388], ["Ge", "1c", 0.5, 0, 0.4345], ["Ge", "1d", 0.5, 0.5, 0.6369], ["Ge", "1d", 0.5, 0.5, 0.9318]], "relaxed_in": "r²SCAN", "starting_structure": "a guess, made by putting other elements into another crystal's structure, and relaxing or resizing it with learned potentials"}, "ground_state": {"method": "r²SCAN", "program": "our DFT code", "energy_above_hull_meV_per_atom": 26, "magnetic_order": "antiferromagnetic"}, "run_times": {"this_property": ["Our DFT code, r²SCAN single point with Bader charges (30 atoms, 144 k-points, spin-polarised): 7.8 min on 16 vCPUs (AMD EPYC)."]}}